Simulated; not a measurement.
{"formula": "GdCuAs2", "space_group": "P4/nmm", "property": "electric field gradients and quadrupole couplings", "method": {"name": "r²SCAN", "program": "dft", "known_error": "In our tests on 74 crystals, none a known magnet or with a U, 83 quadrupole couplings lay typically 10% from the measured ones, but small ones can be far off, and in four salts with nearly degenerate d orbitals Fe's Mössbauer splittings were mostly 1.6 to 3 times too large."}, "notes": ["The gradients are for atoms at rest. Vzz is the tensor's principal value of largest size. A coupling is the size of eQVzz/h, for the isotope's tabulated quadrupole moment Q (Stone, IAEA, INDC(NDS)-0833, 2021). A site's number counts its element's sites in the structure's order.", "Spin–orbit coupling is left out, which can move the gradients at and beside Gd. In our tests it moved some heavy elements' by next to nothing, and Bi's in Bi₂Se₃ by over half.", "The gradient at Gd is less sure than the known error says: in our tests on three metals, Gd's was 0.4 to 1.6 times the measured one.", "The gradients are those of the magnetic state, whose order, uneven filling of the orbitals or slight distortion can give a site a gradient or an asymmetry that the structure's symmetry forbids. Where it makes a site's atoms differ, the largest is given. An NQR line leaves out the hyperfine field of that order, which would split it.", "The remaining notes are on the crystal's structure and ground state.", "r²SCAN can choose the wrong magnetic order in a metal."], "caution": "Some of these results are doubtful; see the notes after them.", "values": {"sites": {"Gd": {"Vzz_1e21_V_per_m2": 2.21, "asymmetry": 0.0, "isotope": "155Gd", "quadrupole_coupling_size_MHz": 67.9, "highest_NQR_line_MHz": 34.0}, "Cu": {"Vzz_1e21_V_per_m2": 0.86, "asymmetry": 0.0, "Vzz_axis": "along c", "isotope": "63Cu", "quadrupole_coupling_size_MHz": 4.56, "highest_NQR_line_MHz": 2.28}, "As1": {"Vzz_1e21_V_per_m2": -30.0, "asymmetry": 0.0, "isotope": "75As", "quadrupole_coupling_size_MHz": 225, "highest_NQR_line_MHz": 113}, "As2": {"Vzz_1e21_V_per_m2": 2.68, "asymmetry": 0.0, "isotope": "75As", "quadrupole_coupling_size_MHz": 20.1, "highest_NQR_line_MHz": 10.1}}}, "structure": {"origin_choice": 2, "cell": {"a": 3.904, "c": 9.984}, "sites": [["Gd", "2c", 0.25, 0.25, 0.2632], ["Cu", "2a", 0.75, 0.25, 0], ["As", "2b", 0.75, 0.25, 0.5], ["As", "2c", 0.25, 0.25, 0.8455]], "relaxed_in": "r²SCAN", "starting_structure": "a calculated one from the Materials Project"}, "ground_state": {"method": "r²SCAN", "program": "dft", "energy_above_hull_meV_per_atom": 0, "magnetic_order": "antiferromagnetic"}, "notes_on_the_results": {"notes": ["By Löwdin's projections, Cu's d orbitals hold 9.75 electrons, and dxy + dx²−y² − (dxz + dyz)/2 − dz² is +0.03, with z along the axis of Vzz. These counts move charge from anions to cations, so they compare only between sites with like neighbours, and to about 0.03 electron. A positive imbalance makes Vzz more positive, but uneven p orbitals, which aren't counted, often outweigh it.", "At Gd, As1 and As2, a coarser mesh of k-points may change the gradient by up to a quarter, or by 0.04 × 10²¹ V/m² where it is small."]}, "run_times": {"this_property": ["r²SCAN single point with electric field gradients, 2 runs (16 atoms, spin-polarised): 34 s (324 k-points) and 57 s (676 k-points) on 16 vCPUs (AMD EPYC).", "r²SCAN single point (16 atoms, 324 k-points, spin-polarised): 44 s on 16 vCPUs (AMD EPYC).", "Together these used 36 vCPU-minutes."]}}